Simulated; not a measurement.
{"formula": "Co2Ge3S3", "space_group": "R-3", "property": "point defect", "of": {"defect": "S vacancy", "site": ["S", "18f", 0.0538, 0.4529, 0.1002]}, "method": {"name": "DD-RSH-CAM supercell at one k-point, with the atoms held where r²SCAN left them after a search in PBEsol, and corrected for its size", "program": "VASP 6.6.1, with our DFT code for the band gap and the permittivities, and pydefect 0.10.1 for the correction", "known_error": "Seven anion vacancies' levels were 0.2 eV from measured ones on average."}, "notes": ["VASP then ran DD-RSH-CAM on six of the defect's structures and on the perfect cell, with the atoms held. Those are the states that were stable in r²SCAN or might become so, and the hybrid hasn't tested any other charge. The valence-band top is the perfect cell's highest level, moved by r²SCAN's step from its k-point to the true top, and the gap of 0.7 eV is DD-RSH-CAM's by our DFT code. DD-RSH-CAM's share of exact exchange falls from 100% at short range to 6% at long range, which is the inverse of the crystal's electronic permittivity, and is half way between at 0.4 Å. Where a band edge is made of d levels whose shell isn't full, DD-RSH-CAM's gap can be far too wide: by 1 to 3 eV in the monoxides from MnO to NiO (Liu et al., 2020, J. Phys.: Condens. Matter 32, 015502). In our tests it is 0.7 eV too wide in TiO₂, whose shell is empty, and in LiCoO₂, whose cobalt has no moment, it is 6.5 eV where HSE06 gives 4.2."], "caution": "Some of these results are doubtful; see the notes after them.", "values": {"host_band_gap_eV": 0.71, "stable_charges": null, "transition_levels": [{"charges": "0/-1", "above_valence_band_eV": null, "below_conduction_band_eV": null}]}, "structure": {"cell": {"a": 11.304, "c": 13.877}, "sites": [["Co", "6c", 0, 0, 0.2447], ["Co", "18f", 0.0004, 0.4981, 0.7563], ["Ge", "18f", 0.0109, 0.8376, 0.3396], ["Ge", "18f", 0.0602, 0.4557, 0.6057], ["S", "18f", 0.0189, 0.8381, 0.8345], ["S", "18f", 0.0538, 0.4529, 0.1002]], "relaxed_in": "r²SCAN", "starting_structure": "a calculated one from the Materials Project"}, "ground_state": {"method": "r²SCAN", "program": "our DFT code", "energy_above_hull_meV_per_atom": 0, "magnetic_order": "none"}, "notes_on_the_results": {"notes": ["Charges from +2 to −4 were calculated, in a supercell of 64 atoms whose images lie 11.3 Å apart. There, at one mean-value k-point, away from Γ, VASP relaxed 21 defect structures with PBEsol, and then, with r²SCAN, the best at each charge that the defect held. A relaxation stops, often at its first step in the second functional, once it is predicted to gain under 4 meV more in the first or 8 meV in the second, and that gain is counted. One that runs out of steps may have up to 50 meV left. The size correction (after Kumagai and Oba) uses a static permittivity of 22. Of two sites it is on the one that is lowest at a charge of 0, by 0.06 eV in PBEsol. Its other charges were started only there, and on another site its levels may differ.", "As the Fermi level rises through the gap, the defect's charge seems to go from 0 to −1. (0/−1) isn't settled: at a charge of 0, a further hole may well be held like the one before it, but this method can't show by how much. It isn't known whether the defect can turn positive.", "Counting from the valence-band top, the study from r²SCAN's energies, in HSE06's gap of 1.2 eV, has (0/−1) at 0.87 eV; (−1/−2) at 1.03 eV. That puts (0/−1) 0.32 eV and (−1/−2) 0.16 eV below HSE06's conduction-band bottom.", "At a charge of −1, with one unpaired electron, its 2 nearest Co (at first 2.23 to 2.26 Å away) move about 0.05 Å outwards, and its 2 nearest Ge (at first 2.38 to 2.56 Å away) move by up to 0.3 Å outwards and 0.4 Å inwards.", "At a charge of −3, DD-RSH-CAM leaves a force of 1.6 eV/Å, net of any in the perfect cell, on an atom of a localised state that misses being stable by 0.02 eV, so that state might gain up to some tenths of an eV by relaxing.", "At a charge of −1 the host's own atoms have taken moments in the hybrid, which the runs without spin lack. That can make it far too stable, so these levels and energies can't be trusted. This method has missed carriers that trap themselves on low-spin Co in its oxides, so it may miss one on Co here, and a level near a band edge may in truth be deeper.", "These further numbers aren't settled. By DD-RSH-CAM's own states, at +2, +1, 0, −1, −2 and −3, (0/−1) lies 4.75 eV inside the valence band. A level so far inside a band says little of the defect, since one of its two states is then far from the lowest at its charge.", "The study in r²SCAN has these doubts, which the hybrid hasn't tested. A separate search, for the crystal's doping limits, found this defect lower, with a formation energy at the valence-band top of 3.96 eV at a charge of −2, though perhaps on another site. So a stable charge or a level may be missing or wrong here.", "The remaining notes are on the crystal's structure and ground state.", "At its size, the gap in r²SCAN is typically 20 to 40% too narrow, by our tests, and can be under half the real one."]}, "run_times": {"this_property": ["Our DFT code, r²SCAN DFPT permittivity and Born charges with their ground state (32 atoms, 54 k-points, further k-points of its own for the field's response): 88 s on 16 vCPUs (AMD EPYC).", "Our DFT code, RPA@r²SCAN dielectric matrix at one q-point with its ground state (32 atoms, 1 k-point, 2,135 empty bands, 100 eV screening cutoff): 68 s on 16 vCPUs (AMD EPYC).", "Our DFT code, DD-RSH-CAM single point, 2 runs (32 atoms, 32 k-points): 7.4 to 7.9 min each on 16 vCPUs (AMD EPYC).", "Our DFT code, DD-RSH-CAM's screened stand-in single point with band energies (32 atoms, 32 k-points, bands at 1 k-point): 3.8 min on 32 vCPUs (AMD EPYC).", "Our DFT code, r²SCAN single point (32 atoms, 3×3×3 k-mesh): 19 s on 4 vCPUs (Intel Xeon 6975P-C).", "Our DFT code, HSE06 single point with band energies (32 atoms, 32 k-points, bands at 1 k-point): 2.2 min on 32 vCPUs (AMD EPYC).", "Our DFT code, HSE06 single point (32 atoms, 32 k-points): 4.6 min on 16 vCPUs (AMD EPYC).", "Our DFT code, r²SCAN single point with band energies (32 atoms, 54 k-points, bands at 4 k-points): 10 s on 16 vCPUs (AMD EPYC).", "Our DFT code, r²SCAN DFPT Γ-point phonons, permittivity and Born charges with their ground state (32 atoms, 54 k-points, further k-points of its own for the field's response): 10 s on one H100 GPU.", "pydefect, finite-size charge corrections, 28 runs: 2 to 3 s each on 4 vCPUs, summing to 63 s.", "Its runs, timed or not, include those on the perfect crystal, and the semilocal search for the defect's structures."]}}